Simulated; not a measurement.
{"formula": "Ba2MgC6O6N6", "space_group": "R-3", "property": "doping limits", "method": {"name": "r²SCAN supercells of the charged native defects, at one k-point, corrected for their size, and set against HSE06's band edges", "program": "VASP 6.6.1, with our DFT code for the band edges and the permittivity, and pydefect 0.10.1 for the correction", "known_error": "Where two crystals' limits differed by 0.75 eV or more, the one with the lower value had reached the higher measured carrier density in 26 of 26 p-type pairs, mostly against three oxides, and 36 of 47 n-type ones, and in wide gaps the limits can be too hopeful by 0.7 eV or more."}, "notes": ["A limit is the Fermi level at which the first of these native defects costs nothing, and says nothing of whether a dopant dissolves or is shallow.", "The remaining notes are on the crystal's structure and ground state.", "The gap in r²SCAN is typically 20 to 30% too narrow, by our tests."], "caution": "Some of these results are doubtful; see the notes after them.", "values": {"host_band_gap_eV": 5.69, "p_type_limit_above_valence_band_eV": 1.83, "n_type_limit_below_conduction_band_eV": 1.28, "growth_for_these_limits": "the one that needs the least gas"}, "structure": {"cell": {"a": 6.986, "c": 16.975}, "sites": [["Ba", "6c", 0, 0, 0.216], ["Mg", "3a", 0, 0, 0], ["C", "18f", 0.0583, 0.2121, 0.5896], ["O", "18f", 0.0265, 0.7772, 0.0778], ["N", "18f", 0.0595, 0.219, 0.4101]], "relaxed_in": "r²SCAN", "starting_structure": "a measured one from the Crystallography Open Database"}, "ground_state": {"method": "r²SCAN", "program": "our DFT code", "energy_above_hull_meV_per_atom": 2, "magnetic_order": "none"}, "notes_on_the_results": {"notes": ["The limits are from vacancies of Ba, Mg, C, O and N; the vacancy of a whole C₃N₃O₃ ion; interstitial Ba, Mg, C, O and N; the antisites O on N, O on Ba, O on Mg, O on C, N on Ba, N on Mg, N on C, Ba on O, Ba on N, Mg on O, Mg on N, C on O, N on O and C on N. Net charges are in brackets, with any spin. With its electrons paired, each is taken at its usual charges, or, if it has none, at growing charges of both signs, up to one that is too great for it, and beyond 4 only as far as its ions' full charges lead. Unpaired electrons are tried where one of those states has a level for them. A listed state needn't be the defect's stable one anywhere in the gap, and at a high charge may include carriers that the host traps beside it. No molecular ion was calculated as an interstitial. The supercell has 84 atoms, and its images lie 9.9 Å apart. There, at one mean-value k-point, away from Γ, VASP relaxed 185 defect structures with PBEsol, and then, with r²SCAN, each defect's best at each charge that it held. A relaxation stops, often at its first step in the second functional, once it is predicted to gain under 4 meV more in the first or 8 meV in the second, and that gain is counted. One that runs out of steps may have up to 50 meV left. The size correction (after Kumagai and Oba) uses a static permittivity of 6.9 to 8.7 by axis.", "Aligned by the mean electrostatic potential, HSE06's valence-band top lies 0.60 eV below r²SCAN's, and its conduction-band bottom 0.37 eV above r²SCAN's, whose gap is 4.73 eV with the supercell's settings. The chemical potentials are bounded by the crystal's competing phases, calculated in our DFT code with r²SCAN at 0 K, and by N₂ and O₂ at 1000 K and 1 bar, with free energies from CODATA and the NIST-JANAF tables. Any lower form of its own formula is ignored.", "p-type limit: 1.83 eV, counted from the valence-band top into the gap. With the Fermi level there, the C₃N₃O₃ vacancy (3+) costs nothing. This is with chemical potentials, counted from the elements at 0 K, of −4.16 eV for Ba, −3.25 eV for Mg, 0.00 eV for C, −2.70 eV for O and 0.00 eV for N, in equilibrium with elemental C, solid MgO from the Materials Project, solid BaCO₃ from the Materials Project and solid BaC₂O₂N₂ from the Materials Project. By these energies the crystal can't form from N₂ and O₂ at 1000 K and 1 bar (−1.03 eV for N and −1.10 eV for O), so the growth that needs the least of those gases is taken, whether or not it is the best. For p-type doping it is usually the worst.", "In that growth, with the Fermi level at the valence-band top, the formation energies, in the order in which the donors would pin it, are −5.49 eV for the C₃N₃O₃ vacancy (3+), −2.25 eV for interstitial Mg (2+), −1.05 eV for O on N (+), −0.56 eV for the N vacancy (+), −1.28 eV for Mg on O (3+, spin 1/2), −1.18 eV for Mg on N (3+), −0.65 eV for the O vacancy (2+), −0.54 eV for Mg on O (2+), −0.97 eV for Mg on O (4+), −0.74 eV for Ba on O (4+), −0.17 eV for interstitial Ba (2+), −0.13 eV for C on O (3+, spin 1/2), 0.21 eV for C on O (4+), 0.07 eV for the O vacancy (+, spin 1/2), 0.31 eV for C on O (2+), 0.41 eV for Mg on N (2+, spin 1/2), 0.94 eV for interstitial C (4+), 0.74 eV for Ba on O (3+, spin 1/2), 1.28 eV for Ba on N (3+), 1.29 eV for interstitial N (3+), 1.89 eV for interstitial N (2+, spin 1/2), 0.95 eV for N on C (+), 2.08 eV for Ba on O (2+), 3.29 eV for interstitial C (3+, spin 1/2), 3.32 eV for Ba on N (2+, spin 1/2), 1.89 eV for C on O (+, spin 1/2), 8.04 eV for O on Ba (4+), 2.22 eV for interstitial N (+), 7.05 eV for O on Ba (3+, spin 1/2), 7.41 eV for O on C (2+), 3.72 eV for Mg on O (+, spin 1/2), 8.51 eV for O on Ba (2+, spin 1), 5.12 eV for Mg on N (+), 6.86 eV for Ba on N (+), 6.88 eV for Ba on O (+, spin 1/2), 7.47 eV for N on Mg (+), 7.52 eV for O on C (+, spin 1/2), 8.72 eV for O on Ba (+, spin 1/2) and 10.26 eV for O on Mg (+, spin 1/2). Where a defect costs more at a greater charge, by these energies it never takes that charge with the Fermi level in the gap. For Ba on N (5+) there is only a rough estimate from PBEsol, by which it would pin the Fermi level later. Around the C₃N₃O₃ vacancy (3+), its nearest Ba (at first 3.31 Å away) moves about 0.05 Å inwards, and its 3 nearest C (at first 3.31 Å away) move about 0.4 Å inwards, counted from where the ion's middle was.", "n-type limit: 1.28 eV, counted from the conduction-band bottom into the gap. With the Fermi level there, the Mg vacancy (2−) costs nothing. This is in the same growth.", "In that growth, with the Fermi level at the conduction-band bottom, the formation energies, in the order in which the acceptors would pin it, are −2.55 eV for the Mg vacancy (2−), −1.21 eV for N on O (−), −2.31 eV for the Ba vacancy (2−), −1.31 eV for O on Mg (4−), −0.61 eV for interstitial O (2−), 0.16 eV for O on Mg (3−, spin 1/2), 0.59 eV for N on Mg (4−, spin 1/2), 0.67 eV for interstitial N (3−), 0.77 eV for N on Ba (3−), 1.13 eV for the C vacancy (4−), 0.88 eV for N on Mg (3−), 1.66 eV for N on Mg (5−), 1.15 eV for the C vacancy (3−, spin 1/2), 0.95 eV for O on Ba (2−), 0.56 eV for C on N (−), 1.29 eV for N on Mg (2−, spin 1/2), 3.21 eV for O on C (4−), 1.66 eV for N on Ba (2−, spin 1/2), 0.85 eV for the N vacancy (−), 1.77 eV for interstitial N (2−, spin 1/2), 2.03 eV for C on O (2−), 3.38 eV for O on C (3−, spin 1/2), 2.67 eV for O on Mg (2−), 1.36 eV for interstitial N (−), 3.60 eV for O on C (2−), 2.03 eV for interstitial O (−, spin 1/2), 2.26 eV for C on O (−, spin 1/2), 2.41 eV for the Mg vacancy (−, spin 1/2), 2.51 eV for the Ba vacancy (−, spin 1/2), 7.94 eV for Mg on N (3−), 3.68 eV for O on Ba (−, spin 1/2), 3.85 eV for N on Ba (−), 7.85 eV for Mg on N (2−, spin 1/2), 8.09 eV for Mg on O (2−), 10.24 eV for Ba on O (2−, spin 1), 5.30 eV for O on C (−, spin 1/2), 5.93 eV for N on Mg (−), 7.52 eV for O on Mg (−, spin 1/2), 8.01 eV for Mg on O (−, spin 1/2), 8.46 eV for Mg on N (−), 10.71 eV for Ba on N (−) and 11.08 eV for Ba on O (−, spin 3/2). Where a defect costs more at a greater charge, by these energies it never takes that charge with the Fermi level in the gap. For O on Ba (4−) and N on Ba (5−) there is only a rough estimate from PBEsol, by which each would pin the Fermi level later. Around the Mg vacancy (2−), its 6 nearest O (at first 2.12 Å away) move about 0.35 Å outwards.", "HSE06 often falls short in a gap this wide. DD-RSH-CAM, a hybrid whose exact exchange follows the crystal's screening in r²SCAN, puts the band edges 7.4 eV apart, by our DFT code and without spin–orbit coupling. In oxides that is often 0.5 eV or more too wide. With its edges in place of HSE06's, the same defects would give a p-type limit of 2.74 eV and an n-type limit of 2.03 eV. In our tests on four oxides and nitrides, published n-type limits lay within about 0.2 eV of DD-RSH-CAM's, and three p-type ones between the two hybrids'.", "The N vacancy (3+), the N vacancy (2+), O on Mg (2+), O on Mg (4+), O on Mg (3+), O on C (4+), O on C (3+), N on Ba (+), N on Mg (3+), N on Mg (2+), Mg on N (5+), Mg on N (4+), C on O (6+) and C on O (5+) are left out, since each doesn't hold that charge here, and takes electrons from the valence band or from distant atoms. The N vacancy (3−), the N vacancy (2−), O on C (6−), O on C (5−), Ba on O (4−), Ba on O (3−), Ba on N (3−), Ba on N (2−), Mg on O (4−), Mg on O (3−), C on O (4−) and C on O (3−) are left out, since each doesn't hold that charge here, and gives electrons to the conduction band or to distant atoms. Whether a defect holds a charge was tested only in PBEsol or r²SCAN, so a state that is left out might be held with the Fermi level between r²SCAN's band edge and HSE06's. A hole or an electron in a wide orbital that is made of a band's own states is taken to move with that band's edge from r²SCAN to HSE06. The formation energies above include that change, which is 1.19 eV for O on Ba (2+, spin 1), 1.19 eV for O on Ba (4+), 1.19 eV for O on Ba (+, spin 1/2), 0.60 eV for O on Ba (3+, spin 1/2), 0.60 eV for O on Mg (+, spin 1/2), 0.37 eV for Ba on O (+, spin 1/2), 0.60 eV for the Ba vacancy (−, spin 1/2), 0.60 eV for the Mg vacancy (−, spin 1/2), 0.60 eV for O on Mg (−, spin 1/2) and 0.37 eV for Ba on O (−, spin 3/2)."]}, "run_times": {"this_property": ["Our DFT code, r²SCAN single point (21 atoms, 50 k-points): 9 s on 4 vCPUs (AMD EPYC).", "Our DFT code, HSE06 single point with band energies (21 atoms, 3×3×3 k-mesh, bands at 2 k-points): 35 s on 16 vCPUs (AMD EPYC).", "Our DFT code, r²SCAN single point with band energies (21 atoms, 98 k-points, bands at 4 k-points): 12 s on 4 vCPUs (AMD EPYC).", "Our DFT code, r²SCAN DFPT Γ-point phonons, permittivity and Born charges with their ground state (21 atoms, 50 k-points, further k-points of its own for the field's response): 28 s on 16 vCPUs (AMD EPYC).", "pydefect, finite-size charge corrections, 272 runs: 2 to 4 s each on 4 vCPUs, summing to 11 min.", "Our DFT code, r²SCAN DFPT permittivity and Born charges with their ground state (21 atoms, 50 k-points, further k-points of its own for the field's response): 9 s on 16 vCPUs (AMD EPYC).", "Our DFT code, RPA@r²SCAN dielectric matrix at one q-point with its ground state (21 atoms, 4 k-points, 998 empty bands, 150 eV screening cutoff): 19 s on 16 vCPUs (AMD EPYC).", "Our DFT code, DD-RSH-CAM single point (21 atoms, 3×3×3 k-mesh): 35 s on 16 vCPUs (AMD EPYC).", "Our DFT code, DD-RSH-CAM's screened stand-in single point with band energies (21 atoms, 3×3×3 k-mesh, bands at 2 k-points): 38 s on 16 vCPUs (AMD EPYC).", "Its runs, timed or not, include those on the perfect crystal, and any on an element, but not those behind its hull of competing phases."]}}